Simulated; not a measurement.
{"formula": "NiTa2O6", "space_group": "P4_2/mnm", "property": "the electronic and static permittivities, Born charges and optical vibrations at Γ", "method": {"name": "the dielectric response, starting from the crystal as relaxed in HSE06+D3", "program": "our DFT code", "run_in": "HSE06+D3", "as_run": ["Our DFT code calculated the response to a field and the vibrations at Γ by perturbation theory in HSE06+D3, for the relaxed crystal, in its magnetic order and averaged over that order's domains. The force constants come from a coarser k-mesh than usual, on which soft polar vibrations come out too soft."], "by_quantity": ["birefringence: HSE06+D3, of the electrons alone, at long wavelengths; in size", "refractive index: HSE06+D3, of the electrons alone, at long wavelengths"], "in_general": "Perturbation theory gives the electronic permittivity and, except in most magnets, the Born charges. Where it can't take the ground state's functional, another stands in. Harmonic vibrations give the ions' part. Against measurements, r²SCAN's electronic permittivity was typically 5% off (HSE06's 2%), at worst 31% high or 66% low, and the top frequency 3%. Across 120 crystals, r²SCAN's static permittivity was typically 4% off below 20, and 21% above. Our DFT code gives the electrons' response and force constants. A repeat uses VASP. Our own scripts take slopes where runs give only forces or Berry phases, impose symmetry and sum rules, find the modes, and apply Gonze and Lee's formulas."}, "notes": ["Our DFT code calculated the response to a field and the vibrations at Γ by perturbation theory in HSE06+D3, for the relaxed crystal, in its magnetic order and averaged over that order's domains. The force constants come from a coarser k-mesh than usual, on which soft polar vibrations come out too soft."], "caution": "Some of these results are doubtful; see the notes after them.", "structure": {"cell": {"a": 4.698, "c": 9.068}, "sites": [["Ni", "2a", 0, 0, 0], ["Ta", "4e", 0, 0, 0.3315], ["O", "4f", 0.3098, 0.3098, 0], ["O", "8j", 0.2973, 0.2973, 0.3258]], "relaxed_in": "HSE06+D3", "starting_structure": "a measured one from the Crystallography Open Database"}, "values": {"electronic_permittivity": 4.78, "static_permittivity": 27.2, "refractive_index": 2.185, "birefringence": 0.103, "lowest_optical_vibration_at_Γ_in_cm⁻¹": 35, "highest_vibration_at_Γ_without_the_longitudinal_shift_in_cm⁻¹": 914, "highest_vibration_at_Γ_with_the_longitudinal_shift_in_cm⁻¹": 914}, "notes_on_the_results": {"notes": ["Electronic permittivity ε∞, with the ions held: 4.62 in the plane of a and b and 5.08 along c, with a mean of 4.78. Well below the gap and above the vibrations, the mean gives a refractive index of 2.185, and the birefringence is 0.103, with the higher index for a field along c.", "Born charges in e, as means over directions: Ni +2.26 (principal values +1.85, +2.41 and +2.52), Ta +7.21 (principal values +6.07, +7.71 and +7.86), O1 −2.64 (principal values −3.91, −2.81 and −1.20), O2 −2.85 (principal values −5.10, −2.19 and −1.27).", "Static permittivity, with the ions free and the cell held: 25.7 in the plane of a and b and 30.2 along c, with a mean of 27.2. Of the 22.4 that the ions add to the mean, 7.72 comes from the vibration at 246 cm⁻¹ (kinetic energy 54% O, 34% Ni and 12% Ta), 7.47 from that at 294 cm⁻¹ (76% O and 16% Ni) and 3.04 from that at 201 cm⁻¹ (57% Ni, 26% Ta and 17% O). The lowest vibration that adds 0.1 or more is at 141 cm⁻¹ (50% Ni and 43% Ta), and adds 0.13. The polar vibrations' mean frequency, weighted by what each adds and taken over inverse squares, is 263 cm⁻¹.", "Optical vibrations at Γ, without the longitudinal shift, run from 35 to 914 cm⁻¹, and number 51. The lowest one's kinetic energy is 99% Ta, and the highest one's 99% O. With the field that a long polar wave brings, the polar vibrations reach 901 cm⁻¹ at most, so the highest frequency is still the 914 of one that isn't polar."], "on_the_method": {"caveats": ["D3's coefficients change steeply with this crystal's size, which may have given it a false cell, energy, modulus or magnetic order."]}}, "run_times": {"this_calculation": ["Our DFT code, HSE06+D3 DFPT Γ-point phonons with their ground state (36 atoms, 8 k-points, spin-polarised): 85 min on 32 vCPUs (AMD EPYC).", "Our DFT code, HSE06 single point (36 atoms, 12 k-points, spin-polarised): 4.1 min on 16 vCPUs (AMD EPYC).", "Our DFT code, HSE06 DFPT permittivity and Born charges with their ground state (36 atoms, 12 k-points, spin-polarised): 27 min on 32 vCPUs (AMD EPYC).", "Together these used 61 vCPU-hours."]}}